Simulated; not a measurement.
{"formula": "Ca2AgPuO6", "space_group": "C2/m", "property": "refractive index and optical absorption", "method": {"name": "r²SCAN by independent particles, moved to HSE06's gap, without excitons, local fields, phonons or spin–orbit coupling", "program": "dft", "known_error": "We have no test on magnets, and in our tests on 54 other crystals with direct gaps over 1.2 eV, it missed the refractive index measured below the gap by 3% on average."}, "notes": ["Spin–orbit coupling, which is left out, splits a partly filled f shell, and may change the gap and this spectrum markedly.", "The onsets share the error of HSE06's gap. We have no test on such magnets, and in our tests on four magnetic dioxides of actinides HSE06 missed the measured gap by 0.3 eV on average.", "The remaining notes are on the crystal's structure and ground state.", "A partly filled 5f shell has several states in r²SCAN, and a calculation can end in one that is up to 0.1 eV per atom above the lowest, with another gap and another ranking of the magnetic orders.", "r²SCAN puts the filled 5f levels of plutonium too high and the empty ones too low, so the real gap may be much wider than r²SCAN's, as it was by 1.5 to 2 eV in our tests of three dioxides.", "With spin–orbit coupling a gap in r²SCAN is usually too narrow, so it needn't be nearer the real one than the gap without.", "r²SCAN can choose the wrong magnetic order, or give one to a crystal that really has none."], "caution": "Some of these results are doubtful; see the notes after them.", "structure": {"cell": {"a": 10.479, "b": 5.748, "c": 5.684, "beta": 122.05}, "sites": [["Ag", "2a", 0, 0, 0], ["Ca", "4i", 0.25, 0, 0.7043], ["Pu", "2d", 0, 0.5, 0.5], ["O", "4i", 0.3051, 0, 0.1524], ["O", "8j", 0.0845, 0.2587, 0.3552]], "relaxed_in": "r²SCAN", "starting_structure": "a calculated one from the Alexandria database"}, "values": {"refractive_index_at_long_wavelengths": 2.47, "electronic_permittivity": 6.1, "refractive_index_at_589_nm": 2.21, "refractive_index_at_589_nm_by_polarisation": {"at 43° from c": 2.14, "at 43° from b": 2.35, "perpendicular to the bc plane": 2.35}, "birefringence_at_long_wavelengths": 0.37, "birefringence_at_589_nm": 0.212, "abbe_number": null, "onset_of_direct_absorption_at_1_per_μm_eV": 1.73, "onset_above_band_gap_eV": 0.09, "onset_of_direct_absorption_at_10_per_μm_eV": 1.8, "direct_absorption_at_589_nm_per_μm": 19, "efficiency_of_an_ideal_solar_cell_0.5_μm_thick_by_direct_absorption_percent": 26.5}, "ground_state": {"method": "r²SCAN", "program": "dft", "energy_above_hull_meV_per_atom": 58, "magnetic_order": "antiferromagnetic"}, "notes_on_the_results": {"notes": ["Every transition is moved up by 0.97 eV, which makes the least direct gap 1.73 eV, as in HSE06. The band gap in HSE06 is 1.63 eV, and without phonons nothing is absorbed between the two.", "The transition across r²SCAN's least direct gap is forbidden or nearly so: its Kane energy 2|p|²/m is under 0.01 eV. No transition at that point up to 3.0 eV higher has a mean Kane energy of 1 eV. But absorption is strong just above that gap, so the transition across the least direct gap doesn't describe the edge.", "Some polarisation reaches 1 per μm at 1.73 eV, and at 1.96 eV all of them do, a spread of 0.23 eV. The first polarisation lies at 9° from c and the last perpendicular to the bc plane, 83° apart.", "Up to 9 eV, the mean ε₂, smoothed by 0.1 eV, has peaks of 6.3 at 2.0 eV, 4.0 at 2.9 eV, 4.2 at 3.8 eV and 4.0 at 8.0 eV.", "Light of 589 nm lies above the direct gap, so the index there is the real part of a complex one, which we haven't tested and which can change fast with the wavelength. The mean index doesn't rise from 656 nm to 486, where it is 3.29 and 2.49, so it has no Abbe number.", "Sunlight (AM1.5G) offers 24.5 mA/cm² above the band gap of 1.63 eV, of which a film 500 nm thick on a mirror, with no reflection at its front, absorbs 21.6 by direct transitions. With only the radiative loss of a perfect absorber with that gap, a film's efficiency would be 26.5%. That is as uncertain as the absorption near the edge.", "The shift exceeds the gap that it corrects, so the strength of the absorption near the edge is uncertain. Where that absorption is strong, the index is uncertain too, even at long wavelengths. In a magnet one shift for all transitions is crude, and those within an ion's own shell, which colour many such crystals, are missing. With Pu, spin–orbit coupling could lower the edge by anything from almost nothing to about 1.2 eV, and no value from this spectrum is corrected for that. If p, d or f levels of Pu form a band edge, spin–orbit coupling mixes them, which can brighten a weak or forbidden transition, though not one that parity forbids, and can shrink the spread between polarisations. r²SCAN misplaces the f levels of Pu, so the transitions from or to them are unreliable.", "The remaining notes are on the crystal's structure and ground state.", "The ground state's moments on plutonium are the spins alone, without the orbital moments that spin–orbit coupling brings. The real moments on plutonium, and their order, may be quite different, or they may vanish."]}, "run_times": {"this_property": ["HSE06 single point with band energies, 2 runs (20 atoms, 24 k-points, bands at 7 k-points, spin-polarised): 4.7 to 5.6 min each on 16 vCPUs (AMD EPYC).", "PBEsol+U single point, 2 runs (20 atoms, 8 k-points, spin-polarised): 35 to 40 s each on 4 vCPUs (Intel Xeon).", "PBEsol+U search for the lowest filling of the orbitals (20 atoms, 8 k-points, spin-polarised, light settings): 3.5 min on 4 vCPUs (Intel Xeon).", "r²SCAN single point with independent-particle optics, 2 runs (20 atoms, 160 k-points, spin-polarised): 2.9 min (1 k-point for the optics, 71 empty bands) and 78 min (106 empty bands, k·p interpolation between the k-points) on 16 vCPUs (Intel Xeon).", "Together these used 25 vCPU-hours."]}}